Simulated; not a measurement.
{"formula": "Li2Ga3SbO8", "space_group": "R-3m", "property": "Bader charges", "method": {"name": "r²SCAN, with Bader's analysis of the density", "program": "our DFT code", "known_error": "In our tests on over 100 crystals, our DFT code's and VASP's mean charges of an element differed by 0.01 e in the median, and by about 0.3 e at most, in perchlorates, where our DFT code's match a calculation with all the electrons."}, "notes": ["A Bader charge is not an oxidation state: in a salt it's usually smaller, and in an alloy it also counts how the atoms share the space.", "Our own script averages the atoms' charges, and gives any maximum of the density on a bond between two like atoms of a non-metal or metalloid to those atoms.", "The values leave out spin–orbit coupling.", "The remaining notes are on the crystal's structure and ground state.", "The gap in r²SCAN is typically 20 to 30% too narrow, by our tests."], "values": {"mean_charges_e": {"Li": 0.9, "Ga": 1.97, "Sb": 3.01, "O": -1.34}, "mean_basin_volumes_Å3": {"Li": 3.2, "Ga": 7.1, "Sb": 8.9, "O": 13.9}}, "structure": {"cell": {"a": 5.877, "c": 14.786}, "sites": [["Li", "6c", 0, 0, 0.3681], ["Ga", "9d", 0.5, 0, 0.5], ["Sb", "3a", 0, 0, 0], ["O", "6c", 0, 0, 0.2325], ["O", "18h", 0.1525, 0.8475, 0.0848]], "relaxed_in": "r²SCAN", "starting_structure": "a calculated one, made by putting other elements into a structure from the Materials Project or the Crystallography Open Database and relaxing it with the learned potential PET-OMat"}, "ground_state": {"method": "r²SCAN", "program": "our DFT code", "energy_above_hull_meV_per_atom": 20, "magnetic_order": "none"}, "run_times": {"this_property": ["Our DFT code, r²SCAN single point with Bader charges (14 atoms, 320 k-points): 23 s on 4 vCPUs (Intel Xeon)."]}}